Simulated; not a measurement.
{"material": "amorphous SiO₂/largely crystalline HfO₂ with an oxide layer of Ta, at 10.9×10¹⁴ cations/cm²", "family": "thinner and thicker dipole layers between amorphous silica and largely crystalline hafnia", "design": {"dopant": "Ta", "codopant": null, "share": 50, "cations": 12}, "added_cations_1e14_per_cm2": {"Ta": 10.88}, "method": "Learned potentials made this structure. NEP89 quenched the two films, and PET-MAD relaxed them, and then, with every mass set to 25 u, melted the middle of the stack at 5000 K, held it at 3200 K for 4.5 ps, cooled it to 1400 K in 9 ps and then to 100 K, and relaxed it. r²SCAN at 500 eV (PAW, Γ point, dipole correction) then relaxed it for up to 12 steps, towards 0.12 eV/Å. Atoms tagged 0 stayed where the potentials put them, and those tagged 2 moved as one body. The undoped stacks' and crystalline oxides' values were calculated beforehand in the DFT code, with the same PAW files. A threshold shift is the vacuum step of a blank, which is the same stack with a layer of HfO₂, less this stack's. The blank's layer has as many cations as this one. What HSE06 adds to the blank is taken from a blank with eight. No cell was tested for whether bonds still join the silica to the hafnia.", "check_against_measurements": "At this dose the method failed its check. With La, Al and Y, mean shifts from the blank were 0.37 V off, where predicting no shift gives 0.29, though the three came out in the measured order. From the stack with no layer, which wasn't the check's zero, they were 0.20 V off. The measured values were interpolated or scaled from other doses, and the other elements and quantities are unchecked at this one. Measured with Ta alone, in other stacks: about +0.1 V from a cap of unknown dose (Sato et al., VLSI Symposium 2008).", "limits": "There is no silicon channel, gate metal or fixed charge, and the layer was put at the interface by hand. The potentials have no explicit long-range electrostatics. PET-MAD's energies favour large dipoles more than r²SCAN's do, so it probably exaggerates differences between layers. The slab's free faces can set its gap. The melt's height is fixed by an assumed volume for each oxide, which the added thickness mostly repeats.", "note": "This is one small glass. Its step scatters from glass to glass by 0.6 to 1.2 V, depending on the layer, so only the mean of many is a prediction. A state's shares are as the DFT code divides it among the atoms, and another division would give other shares.", "zero_of_the_shifts": "The blank only adds HfO₂ to HfO₂, which should shift nothing, yet its vacuum step lies 0.41 ± 0.05 V from that of the stack with no layer, for an unknown cause. So the zero of these shifts is unsure by about that much, and those from the blank were mostly more negative than the measured ones. This layer's mean shift is negative from the blank and positive from the stack with no layer, so the calculation doesn't show which way it moves a threshold.", "threshold_shift_of_all_cells_V": {"mean": -0.365, "standard_error": 0.061, "cells": 128, "mean_from_the_stack_with_no_layer": 0.045}, "r2SCAN": {"vacuum_step_hafnia_less_silica_eV": -1.49, "slab_gap_eV": 3.84, "highest_filled_state_shares": {"Si": 0.01, "O": 0.96, "Hf": 0.01, "Ta": 0.02}, "lowest_empty_state_shares": {"Si": 0.01, "O": 0.35, "Hf": 0.02, "Ta": 0.63}, "threshold_shift_V": -0.23, "largest_force_left_eV_per_angstrom": 0.069, "dopants": {"Ta": {"effective_coordination_number": 5.1, "oxygen_bond_angstrom": 1.938, "share_of_its_oxygens_on_Si": 0.25, "share_of_its_oxygens_on_Hf": 0.39}}, "Si_O_Si_bridges": 42, "oxygens_on_one_Si": 12, "O_O_bonds": 0}, "structure_from_the_learned_potentials": {"cell_angstrom": [10.5, 10.5, 32.0], "elements": "Si O O Si Si O O O O Si O O O Si O Si O Si O O O O Si O Si Si Si Si O O Si O O O Si Si Si Si O O O O Si O O O Si O O O O O O O O Si O O O O O O O O O Si O Si O Si O Si O O O Hf O O Hf O Hf Hf Hf O O Hf Hf O Hf O O O Hf O Hf O O O O O Hf Hf O O Hf O Hf O O O O O O Hf Hf O O Hf O O O O O Hf O Hf O O O Hf O Hf O O O Hf Hf O O Hf O O O O O Ta Ta O O O O O O O Ta O Ta O Ta Ta Ta Ta O O O O O O O O O O O O Ta Ta O O Ta O O O Ta O O O", "tags": "011110101110101011011100011100110011010010000101001111111101111000100001212211212121211222211211112122212211112111122122121122222212211212112121111111111111111111111111111111111111111111", "positions_angstrom": [[6.169, 8.598, 8.764], [0.432, 0.18, 11.579], [9.834, 3.11, 10.063], [9.53, 10.079, 11.14], [7.619, 5.807, 12.0], [3.147, 6.063, 7.005], [3.504, 5.746, 11.141], [7.966, 6.501, 6.262], [5.344, 8.146, 10.051], [7.18, 9.899, 13.231], [4.34, 5.238, 13.685], [3.481, 0.656, 8.425], [3.62, 6.563, 17.655], [1.668, 5.991, 7.695], [6.024, 9.728, 12.12], [1.436, 3.488, 6.396], [1.722, 9.461, 13.441], [1.456, 0.41, 12.779], [7.749, 8.847, 8.956], [4.048, 4.005, 15.9], [4.93, 1.21, 10.456], [1.47, 7.371, 11.684], [9.06, 3.06, 6.742], [9.16, 4.525, 7.386], [2.323, 1.757, 8.613], [10.172, 4.037, 11.33], [4.761, 5.754, 12.177], [1.966, 6.164, 10.726], [2.502, 4.258, 5.383], [5.231, 5.897, 5.605], [8.678, 7.755, 9.73], [2.869, 0.652, 16.695], [0.892, 1.212, 9.134], [1.892, 6.64, 9.175], [5.069, 8.575, 11.571], [0.205, 2.668, 14.148], [6.396, 6.218, 6.749], [2.408, 8.25, 12.658], [6.425, 4.864, 7.686], [9.197, 1.808, 7.775], [6.934, 0.825, 13.957], [5.918, 7.503, 7.605], [6.14, 3.351, 7.109], [2.119, 2.193, 7.06], [5.834, 2.175, 8.179], [2.886, 2.69, 9.87], [3.899, 4.96, 6.033], [3.518, 8.949, 11.705], [10.445, 3.09, 5.802], [4.702, 3.563, 6.36], [8.47, 4.126, 18.849], [2.702, 1.144, 12.074], [0.908, 4.977, 10.929], [0.126, 3.237, 12.653], [6.178, 5.069, 11.716], [3.706, 2.047, 11.166], [4.319, 3.108, 12.225], [8.951, 0.65, 10.072], [7.493, 2.953, 6.227], [5.31, 7.258, 12.459], [7.85, 7.012, 10.922], [9.812, 8.648, 10.432], [0.698, 1.141, 14.003], [9.209, 6.753, 8.593], [0.376, 6.528, 6.775], [5.028, 0.92, 8.843], [7.13, 8.742, 14.336], [9.854, 1.72, 9.258], [5.696, 10.062, 8.344], [9.309, 6.097, 7.145], [1.32, 4.409, 7.756], [8.862, 5.255, 17.775], [7.348, 10.127, 24.799], [4.095, 6.192, 20.605], [2.095, 2.392, 26.565], [5.599, 3.763, 25.089], [3.933, 9.068, 18.275], [6.488, 3.265, 14.507], [3.85, 6.347, 26.192], [2.186, 8.738, 22.957], [2.098, 3.762, 25.092], [7.356, 7.128, 22.555], [9.098, 9.013, 25.092], [9.219, 0.853, 22.764], [5.601, 5.202, 26.616], [7.393, 1.814, 22.589], [0.316, 7.234, 22.502], [7.347, 7.601, 24.608], [0.35, 6.348, 26.192], [0.345, 7.6, 24.608], [9.098, 7.643, 26.565], [3.697, 8.666, 20.817], [2.047, 9.962, 21.204], [5.6, 10.452, 26.615], [1.909, 4.7, 21.085], [9.057, 1.58, 18.718], [7.773, 2.817, 20.91], [9.11, 3.446, 22.951], [2.095, 7.642, 26.567], [3.768, 0.705, 20.929], [2.097, 9.012, 25.093], [7.35, 6.348, 26.191], [3.843, 7.6, 24.609], [7.292, 5.572, 21.094], [0.348, 1.099, 26.19], [0.348, 10.126, 24.802], [0.324, 2.109, 22.502], [1.132, 7.884, 17.787], [5.481, 0.972, 22.646], [0.34, 3.36, 20.907], [0.344, 2.35, 24.606], [9.07, 6.092, 22.823], [0.24, 0.736, 20.733], [9.072, 4.605, 21.23], [5.463, 4.666, 21.194], [9.098, 10.451, 26.615], [3.842, 2.35, 24.606], [2.633, 2.605, 16.263], [0.35, 4.877, 24.802], [2.099, 10.451, 26.616], [0.161, 5.863, 20.966], [5.596, 2.393, 26.561], [1.997, 3.477, 22.965], [3.862, 7.409, 22.48], [2.101, 5.2, 26.617], [3.849, 1.099, 26.19], [9.096, 2.393, 26.561], [3.849, 4.876, 24.802], [5.596, 7.643, 26.564], [9.099, 3.764, 25.09], [3.67, 3.572, 21.072], [7.349, 1.1, 26.188], [3.848, 10.126, 24.802], [5.581, 8.786, 22.682], [2.168, 6.199, 22.484], [5.598, 9.014, 25.091], [3.742, 2.147, 22.485], [7.344, 2.352, 24.605], [5.65, 3.451, 22.844], [9.198, 9.814, 21.311], [9.1, 5.202, 26.615], [2.006, 0.944, 22.637], [7.349, 4.879, 24.8], [8.914, 6.589, 18.723], [1.813, 10.25, 19.144], [7.62, 1.946, 15.339], [3.685, 6.683, 15.419], [8.086, 8.063, 20.898], [8.391, 0.273, 16.022], [6.072, 1.019, 19.608], [8.926, 9.379, 18.882], [3.665, 1.882, 14.621], [0.421, 8.658, 21.083], [9.243, 2.722, 14.88], [9.153, 9.356, 16.882], [8.811, 4.779, 11.717], [4.664, 3.35, 14.157], [0.326, 10.385, 17.163], [4.477, 7.429, 19.119], [5.422, 10.216, 21.048], [7.578, 7.87, 19.03], [7.464, 7.089, 15.274], [5.603, 6.806, 15.575], [7.328, 0.039, 21.435], [5.5, 6.196, 22.741], [7.962, 5.606, 16.466], [2.086, 5.732, 15.871], [7.386, 8.398, 17.143], [2.013, 5.119, 19.127], [6.108, 6.61, 18.69], [9.34, 7.965, 15.678], [5.837, 3.777, 19.403], [8.584, 9.917, 12.432], [7.733, 6.233, 13.587], [0.342, 1.126, 18.725], [2.388, 9.511, 17.336], [1.363, 2.459, 17.994], [9.135, 8.68, 23.01], [7.105, 2.488, 19.008], [3.094, 8.401, 15.91], [3.011, 7.24, 13.735], [5.944, 8.787, 19.782], [1.481, 6.062, 17.622], [6.954, 2.338, 17.054], [10.393, 5.107, 17.279], [1.253, 3.359, 15.119]]}, "structure_after_r2SCAN": {"cell_angstrom": [10.5, 10.5, 32.0], "elements": "Si O O Si Si O O O O Si O O O Si O Si O Si O O O O Si O Si Si Si Si O O Si O O O Si Si Si Si O O O O Si O O O Si O O O O O O O O Si O O O O O O O O O Si O Si O Si O Si O O O Hf O O Hf O Hf Hf Hf O O Hf Hf O Hf O O O Hf O Hf O O O O O Hf Hf O O Hf O Hf O O O O O O Hf Hf O O Hf O O O O O Hf O Hf O O O Hf O Hf O O O Hf Hf O O Hf O O O O O Ta Ta O O O O O O O Ta O Ta O Ta Ta Ta Ta O O O O O O O O O O O O Ta Ta O O Ta O O O Ta O O O", "tags": "011110101110101011011100011100110011010010000101001111111101111000100001212211212121211222211211112122212211112111122122121122222212211212112121111111111111111111111111111111111111111111", "positions_angstrom": [[6.169, 8.598, 8.764], [0.511, 0.178, 11.552], [9.882, 3.116, 10.052], [9.607, 10.075, 11.126], [7.71, 5.804, 11.971], [3.147, 6.063, 7.005], [3.584, 5.761, 11.118], [7.966, 6.501, 6.262], [5.362, 8.123, 10.049], [7.289, 9.867, 13.204], [4.445, 5.235, 13.666], [3.481, 0.656, 8.425], [3.819, 6.536, 17.556], [1.668, 5.991, 7.695], [6.157, 9.702, 12.068], [1.436, 3.488, 6.396], [1.783, 9.462, 13.433], [1.519, 0.408, 12.764], [7.749, 8.847, 8.956], [4.18, 3.963, 15.867], [4.95, 1.197, 10.453], [1.554, 7.393, 11.661], [9.06, 3.06, 6.742], [9.16, 4.525, 7.386], [2.323, 1.757, 8.613], [10.263, 4.032, 11.314], [4.846, 5.757, 12.149], [2.037, 6.17, 10.72], [2.502, 4.258, 5.383], [5.231, 5.897, 5.605], [8.704, 7.776, 9.717], [3.138, 0.637, 16.688], [0.892, 1.212, 9.134], [1.892, 6.64, 9.175], [5.148, 8.574, 11.572], [0.31, 2.678, 14.136], [6.396, 6.218, 6.749], [2.486, 8.262, 12.649], [6.425, 4.864, 7.686], [9.197, 1.808, 7.775], [6.998, 0.784, 13.929], [5.918, 7.503, 7.605], [6.14, 3.351, 7.109], [2.119, 2.193, 7.06], [5.834, 2.175, 8.179], [2.907, 2.695, 9.857], [3.899, 4.96, 6.033], [3.612, 8.988, 11.735], [10.445, 3.09, 5.802], [4.702, 3.563, 6.36], [8.668, 4.045, 18.745], [2.757, 1.165, 12.073], [1.01, 4.961, 10.935], [0.228, 3.234, 12.636], [6.264, 5.076, 11.688], [3.74, 2.06, 11.147], [4.385, 3.136, 12.172], [8.977, 0.654, 10.096], [7.493, 2.953, 6.227], [5.393, 7.256, 12.457], [7.908, 7.039, 10.931], [9.866, 8.663, 10.38], [0.777, 1.142, 13.993], [9.209, 6.753, 8.593], [0.376, 6.528, 6.775], [5.028, 0.92, 8.843], [7.254, 8.714, 14.308], [9.854, 1.72, 9.258], [5.696, 10.062, 8.344], [9.309, 6.097, 7.145], [1.32, 4.409, 7.756], [9.065, 5.204, 17.703], [7.579, 10.015, 24.714], [4.382, 6.136, 20.514], [2.325, 2.279, 26.48], [5.83, 3.651, 25.004], [4.181, 9.036, 18.213], [6.59, 3.216, 14.463], [4.081, 6.234, 26.107], [2.419, 8.633, 22.873], [2.329, 3.649, 25.007], [7.579, 7.02, 22.47], [9.328, 8.901, 25.007], [9.444, 0.747, 22.711], [5.832, 5.089, 26.531], [7.618, 1.716, 22.507], [0.544, 7.127, 22.415], [7.578, 7.489, 24.523], [0.581, 6.236, 26.107], [0.576, 7.488, 24.523], [9.329, 7.53, 26.48], [3.919, 8.59, 20.733], [2.268, 9.87, 21.134], [5.831, 10.339, 26.53], [2.117, 4.595, 20.982], [9.242, 1.499, 18.65], [8.009, 2.716, 20.828], [9.336, 3.341, 22.864], [2.326, 7.529, 26.482], [3.982, 0.63, 20.848], [2.328, 8.9, 25.008], [7.581, 6.236, 26.106], [4.074, 7.488, 24.524], [7.511, 5.475, 21.014], [0.579, 0.986, 26.105], [0.579, 10.013, 24.717], [0.541, 2.01, 22.421], [1.34, 7.866, 17.708], [5.694, 0.868, 22.576], [0.559, 3.253, 20.807], [0.575, 2.237, 24.521], [9.296, 5.984, 22.734], [0.443, 0.643, 20.678], [9.287, 4.508, 21.146], [5.683, 4.577, 21.115], [9.329, 10.339, 26.53], [4.072, 2.237, 24.521], [2.784, 2.569, 16.224], [0.581, 4.765, 24.717], [2.33, 10.338, 26.531], [0.378, 5.764, 20.878], [5.826, 2.28, 26.476], [2.214, 3.376, 22.874], [4.099, 7.317, 22.392], [2.332, 5.088, 26.532], [4.08, 0.986, 26.105], [9.326, 2.28, 26.476], [4.079, 4.764, 24.717], [5.827, 7.53, 26.478], [9.329, 3.651, 25.005], [3.893, 3.494, 20.996], [7.58, 0.987, 26.103], [4.078, 10.013, 24.717], [5.817, 8.681, 22.589], [2.407, 6.104, 22.356], [5.828, 8.901, 25.006], [3.962, 2.055, 22.402], [7.575, 2.24, 24.52], [5.883, 3.34, 22.754], [9.419, 9.72, 21.255], [9.33, 5.089, 26.53], [2.228, 0.844, 22.563], [7.58, 4.766, 24.715], [9.107, 6.516, 18.678], [2.019, 10.194, 19.087], [7.749, 1.894, 15.274], [3.86, 6.676, 15.345], [8.318, 7.971, 20.818], [8.631, 0.243, 15.892], [6.283, 0.936, 19.549], [9.162, 9.32, 18.787], [3.747, 1.874, 14.546], [0.647, 8.565, 21.015], [9.34, 2.746, 14.839], [9.391, 9.325, 16.76], [8.913, 4.797, 11.683], [4.774, 3.331, 14.103], [0.562, 10.354, 17.076], [4.716, 7.367, 19.023], [5.64, 10.146, 20.961], [7.813, 7.845, 18.946], [7.638, 7.067, 15.234], [5.78, 6.772, 15.529], [7.554, -0.052, 21.369], [5.721, 6.087, 22.682], [8.177, 5.572, 16.397], [2.247, 5.747, 15.795], [7.627, 8.374, 17.047], [2.269, 5.077, 19.046], [6.341, 6.593, 18.536], [9.55, 7.935, 15.559], [6.049, 3.698, 19.321], [8.71, 9.899, 12.448], [7.845, 6.205, 13.555], [0.535, 1.057, 18.669], [2.635, 9.487, 17.283], [1.543, 2.408, 17.968], [9.362, 8.566, 22.931], [7.318, 2.41, 18.932], [3.333, 8.417, 15.832], [3.1, 7.231, 13.693], [6.178, 8.702, 19.716], [1.684, 6.043, 17.562], [7.089, 2.218, 17.0], [10.606, 5.071, 17.236], [1.364, 3.339, 15.126]]}, "run_times": ["melt and quench of 2 cells with the learned potential PET-MAD, 64 runs (186 atoms): 2,757 to 5,511 s each on 4 vCPUs (AMD EPYC, Intel Xeon).", "r²SCAN relaxation, 128 runs (186 atoms): 140 to 1,916 s each on 16 vCPUs (AMD EPYC, Intel Xeon).", "HSE06 single point, 4 runs (186 atoms): 699 to 1,373 s each on 16 vCPUs (AMD EPYC, Intel Xeon)."]}